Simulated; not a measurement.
{"formula": "C10H12O4", "space_group": "P2_1", "property": "band gap", "method": {"name": "HSE06, without phonons or spin–orbit coupling, but for the values that name the coupling", "program": "dft", "known_error": "In our tests on crystals of molecules or rare-gas atoms, HSE06's gap was 2 to 4.6 eV narrower than our G₀W₀'s and 3.8 narrower than one measured band gap, though 0.3 above one edge of absorption."}, "notes": ["HSE06's band edges were sought on its k-mesh, at points where the ground state's bands lie at or near their edges, and where its own levels pointed to a narrower gap. So a place that symmetry doesn't fix is usually taken from those bands, and is only rough.", "Coordinates of k are in the reciprocal axes of the conventional cell."], "structure": {"cell": {"a": 5.272, "b": 10.737, "c": 8.146, "beta": 107.55}, "sites": [["C", "2a", 0.0625, 0, 0.0656], ["C", "2a", 0.1109, 0.2167, 0.6757], ["C", "2a", 0.162, 0.2254, 0.18], ["C", "2a", 0.1803, 0.052, 0.3889], ["C", "2a", 0.1985, 0.0879, 0.214], ["C", "2a", 0.3151, 0.1141, 0.7005], ["C", "2a", 0.3413, 0.958, 0.0799], ["C", "2a", 0.3499, 0.303, 0.3223], ["C", "2a", 0.37, 0.2614, 0.5026], ["C", "2a", 0.3864, 0.1209, 0.533], ["H", "2a", -0.0221, 0.0742, 0.3904], ["H", "2a", 0.0323, 0.5486, 0.0553], ["H", "2a", 0.0465, 0.7465, 0.8324], ["H", "2a", 0.0692, 0.4292, 0.91], ["H", "2a", 0.1914, 0.2477, 0.0565], ["H", "2a", 0.202, 0.9516, 0.4078], ["H", "2a", 0.2346, 0.0251, 0.7258], ["H", "2a", 0.2957, 0.4016, 0.3061], ["H", "2a", 0.4135, 0.5875, 0.4551], ["H", "2a", 0.4845, 0.1389, 0.812], ["H", "2a", 0.4621, 0.8066, 0.4045], ["H", "2a", 0.4486, 0.7965, 0.6891], ["O", "2a", 0.056, 0.7305, 0.2515], ["O", "2a", 0.1336, 0.2963, 0.5529], ["O", "2a", 0.4473, 0.8801, 0.0175], ["O", "2a", 0.4661, 0.0427, 0.2014]], "relaxed_in": "r²SCAN+rVV10", "starting_structure": "a measured one from the Crystallography Open Database"}, "values": {"band_gap_eV": 6.91, "gap_type": "indirect, but nearly direct", "valence_top_at": "zone-boundary point k = (0.5, 0, −0.5)", "conduction_bottom_at": "near k = (0.33, 0, −0.33)", "least_direct_gap_eV": 6.93, "least_direct_gap_at": "zone-boundary point k = (0.5, 0, −0.5)", "band_gap_with_spin_orbit_eV": 6.91}, "ground_state": {"method": "r²SCAN+rVV10", "program": "dft", "energy_above_hull_meV_per_atom": 176, "band_gap_eV": 5.59, "magnetic_order": "none"}, "notes_on_the_results": {"notes": ["At their nearest, the two edges' k-points lie 0.21 Å⁻¹ apart.", "Spin–orbit coupling doesn't change the gap in r²SCAN on this structure, and so is taken not to change HSE06's.", "The remaining notes are on the crystal's structure and ground state.", "Its volume ends 7% smaller than in the measured structure from which it began. The calculation leaves out thermal and zero-point expansion."]}, "run_times": {"this_property": ["HSE06 single point with band energies (52 atoms, 12 k-points, bands at 7 k-points): 1.8 min on 16 vCPUs (Intel Xeon).", "r²SCAN single point, 2 runs (52 atoms): 8 s (24 k-points) and 25 s (108 k-points) on 16 vCPUs (Intel Xeon).", "r²SCAN single point with band energies, 3 runs (52 atoms, 24 k-points): from 13 s (bands at 10 k-points) to 38 s (bands at 79 k-points) on 16 vCPUs (Intel Xeon), summing to 73 s.", "r²SCAN+SOC single point with band energies (52 atoms, 24 k-points, with a search for the band edges over many further k-points): 2.2 min on 16 vCPUs (Intel Xeon).", "Together these used 93 vCPU-minutes.", "Of these, the runs added for a study of the band edges with spin–orbit coupling (methods run: r²SCAN, r²SCAN+SOC) used 63 vCPU-minutes.", "A calculation may also rest on runs that weren't added for it."]}}